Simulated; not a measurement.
{"formula": "Mg8IrZn2", "space_group": "Imm2", "property": "Bader charges", "method": {"name": "r²SCAN, with Bader's analysis of the density", "program": "our DFT code", "known_error": "In our tests on over 100 crystals, our DFT code's and VASP's mean charges of an element differed by 0.01 e in the median, and by about 0.3 e at most, in perchlorates, where our DFT code's match a calculation with all the electrons."}, "notes": ["Sites are numbered by element in the order of the structure's list, and are given only where an element's atoms differ by 0.05 e or more.", "A Bader charge is not an oxidation state: in a salt it's usually smaller, and in an alloy it also counts how the atoms share the space.", "Our own script averages the atoms' charges, and gives any maximum of the density on a bond between two like atoms of a non-metal or metalloid to those atoms.", "Electrons between the atoms, as in an electride, count as an atom's unless the density has a maximum there.", "The values leave out spin–orbit coupling."], "values": {"mean_charges_e": {"Mg": 1.4, "Ir": -5.05, "Zn": -3.06}, "charges_of_unlike_sites_e": {"Mg1": 1.44, "Mg2": 1.4, "Mg3": 1.43, "Mg4": 1.3, "Mg5": 1.44}, "mean_basin_volumes_Å3": {"Mg": 8.1, "Ir": 56.6, "Zn": 45.4}}, "structure": {"cell": {"a": 4.514, "b": 14.175, "c": 6.639}, "sites": [["Mg", "2a", 0, 0, 0], ["Mg", "2b", 0, 0.5, 0.1707], ["Mg", "4d", 0, 0.1544, 0.6345], ["Mg", "4d", 0, 0.1992, 0.1305], ["Mg", "4d", 0, 0.3982, 0.8074], ["Ir", "2a", 0, 0, 0.4016], ["Zn", "4d", 0, 0.3412, 0.4092]], "relaxed_in": "r²SCAN", "starting_structure": "a calculated one from the Alexandria database"}, "ground_state": {"method": "r²SCAN", "program": "our DFT code", "energy_above_hull_meV_per_atom": 54, "magnetic_order": "none"}, "run_times": {"this_property": ["Our DFT code, r²SCAN single point with Bader charges (11 atoms, 480 k-points): 18 s on 16 vCPUs (AMD EPYC)."]}}